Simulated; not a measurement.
{"formula": "NaCuP2O7", "space_group": "Cc", "property": "refractive index and optical absorption", "method": {"name": "r²SCAN by independent particles, moved to HSE06's gap, without excitons, local fields, phonons or spin–orbit coupling", "program": "dft"}, "notes": ["Local fields, which are strong in a molecule or a molecular ion, would lower the index most along its bonds, and can halve the birefringence.", "The onsets share the error of HSE06's gap. In our one test on a compound with trivalent Cu, Ag or Au, the mixed-valent AgO, HSE06's gap was a few tenths of an eV narrower than the measured one, though it often overstates other metals' gaps between d levels.", "Coordinates of k are in the reciprocal axes of the conventional cell.", "The remaining notes are on the crystal's structure and ground state.", "In our tests on oxides and fluorides of Cu or Ag that is beyond divalent, the gap in r²SCAN was typically 45 to 65% narrower than HSE06's, which may itself be too wide."], "caution": "Some of these results are doubtful; see the notes after them.", "structure": {"cell": {"a": 15.682, "b": 5.156, "c": 8.123, "beta": 116.14}, "sites": [["Na", "4a", 0, 0.1427, 0], ["Cu", "4a", 0.2385, 0.0168, 0.2735], ["P", "4a", 0.1412, 0.3636, 0.4454], ["P", "4a", 0.3369, 0.3553, 0.6194], ["O", "4a", 0.059, 0.4616, 0.8847], ["O", "4a", 0.1433, 0.1634, 0.5897], ["O", "4a", 0.1448, 0.223, 0.2796], ["O", "4a", 0.24, 0.4748, 0.0408], ["O", "4a", 0.3327, 0.1843, 0.7709], ["O", "4a", 0.3334, 0.2011, 0.4534], ["O", "4a", 0.4229, 0.4798, 0.193]], "relaxed_in": "r²SCAN", "starting_structure": "a calculated one from the Materials Project"}, "values": {"refractive_index_at_long_wavelengths": 1.99, "electronic_permittivity": 3.96, "refractive_index_at_589_nm": 2.38, "refractive_index_at_589_nm_by_polarisation": {"at 41° from c": 2.27, "at 15° from a": 2.4, "along b": 2.47}, "birefringence_at_long_wavelengths": 0.147, "birefringence_at_589_nm": 0.202, "abbe_number": null, "onset_of_direct_absorption_at_1_per_μm_eV": 2.28, "onset_above_band_gap_eV": 0.09, "onset_of_direct_absorption_at_10_per_μm_eV": 2.47, "direct_absorption_at_589_nm_per_μm": 0, "efficiency_of_an_ideal_solar_cell_0.5_μm_thick_by_direct_absorption_percent": 15.8}, "ground_state": {"method": "r²SCAN", "program": "dft", "energy_above_hull_meV_per_atom": 55, "magnetic_order": "none"}, "notes_on_the_results": {"notes": ["The shift to HSE06's gap, of 1.14 eV, is probably set by d or f levels. It would then be false for the other transitions, and this spectrum far from the real one.", "Every transition is moved up by 1.14 eV, which makes the least direct gap 2.27 eV, as in HSE06. The band gap in HSE06 is 2.19 eV, and without phonons nothing is absorbed between the two.", "The transition across r²SCAN's least direct gap, at a point near k = (0.96, 0.32, 0), is forbidden or nearly so: its Kane energy 2|p|²/m is under 0.01 eV. No transition at that point up to 3.0 eV higher has a mean Kane energy of 1 eV.", "Some polarisation reaches 1 per μm at 2.27 eV, and at 2.40 eV all of them do, a spread of 0.13 eV. The first polarisation lies at 11° from c and the last along b, 90° apart.", "Up to 9 eV, the mean ε₂, smoothed by 0.1 eV, has peaks of 7.5 at 3.2 eV, 0.59 at 5.2 eV, 0.50 at 6.8 eV and 0.34 at 7.9 eV.", "The mean index rises by 0.7280 from 656 to 486 nm, for an Abbe number of 1.9, which doesn't count, since the crystal absorbs at or near those wavelengths.", "Sunlight (AM1.5G) offers 10.7 mA/cm² above the band gap of 2.19 eV, of which a film 500 nm thick on a mirror, with no reflection at its front, absorbs 9.1 by direct transitions. With only the radiative loss of a perfect absorber with that gap, a film's efficiency would be 15.8%.", "If this gap lies between the filled and the empty d levels of Cu, HSE06 may overstate it, since in pyrite it sets such levels over 1 eV farther apart than GW does (Zhang and Jiang, 2021, Front. Chem. 9, 747972). The onsets would then be too high, and the index too low.", "In hindsight, the test on AgO probably shows no error of HSE06's.", "The remaining notes are on the crystal's structure and ground state.", "Learned potentials relaxed some other structures of this formula and put them higher, and DFT didn't calculate them, so one may still be lower."], "on_the_method": {"known_error": "In our test on pyrite, in which so large a shift was set by d levels, this method put the edge of absorption over 1 eV too high."}}, "run_times": {"this_property": ["HSE06 single point with band energies (22 atoms, 72 k-points, bands at 5 k-points): 30 s on 16 vCPUs (AMD EPYC).", "r²SCAN single point with independent-particle optics (22 atoms, 60 k-points, 30-point k-mesh for the optics, 145 bands, k·p interpolation between the k-points): 1.8 min on 4 vCPUs (Intel Xeon).", "r²SCAN single point with independent-particle optics (22 atoms, 60 k-points, 1 k-point for the optics, 29 empty bands): 62 s on 4 vCPUs (Intel Xeon).", "Together these used 19 vCPU-minutes."]}}